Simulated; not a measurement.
{"formula": "Zn3MnSe4", "space_group": "P-43m", "property": "lattice thermal conductivity", "of": {"temperature_K": 600}, "method": {"name": "the phonons' Boltzmann equation with three-phonon, four-phonon and isotope scattering but none by spins, and wave-like tunnelling between branches, on forces from r²SCAN", "program": "The DFT code, phono3py 4.13 and FourPhonon 1.3, with our own scripts for the force constants", "known_error": "In our test of r²SCAN near 300 K on 7 crystals with such strongly damped phonons, it was typically a factor of 1.4 from the measured value, and mostly too low. None of those was a metal or a magnet, or held hydrogen."}, "notes": ["The crystal is taken as perfectly ordered, and any mixing of its elements on one kind of site, as in a solid solution, would usually lower the conductivity, and greatly if their masses differ widely.", "The conductivity is a mean over directions, for the perfect lattice as it is at 0 K, whether or not that survives to this temperature.", "The force constants were fitted to the forces in 40 randomly displaced supercells, with Born charges found by perturbation theory with PBEsol+U, on the crystal as relaxed in that, with a U of 3.9 eV on Mn.", "The strongest bonds set the cubic forces' share, which says little of a loosely held atom.", "The carriers' medians are weighted by the heat that each mode carries, and that of the free path needn't be the product of the other two. These medians follow whichever modes still carry the heat, so more scattering can raise them.", "Branches are counted from the lowest at each wavevector.", "The phonons' mesh has 1,331 wavevectors, and a listed mode's share of the heat is that of all its equivalent wavevectors together. The modes nearest Γ also stand for the longer waves that the mesh misses, so their shares, and those of the lowest frequencies, depend on the mesh. The four-phonon rates are sampled at random, so the lifetime and share of a mode that is scattered mostly that way can be far off.", "Tunnelling between branches is in the conductivity, and is left out of the shares of the heat and of the medians.", "The heat capacity and the diffusivity too are the vibrations' alone.", "Wavevectors q are in the reciprocal axes of the conventional cell.", "The remaining notes are on the crystal's structure and ground state.", "r²SCAN can choose the wrong magnetic order, or give one to a crystal that really has none."], "caution": "Some of these results are doubtful; see the notes after them.", "values": {"conductivity_W_per_m_K": 2.3, "isotopically_pure_conductivity_W_per_m_K": 2.3, "conductivity_in_100_nm_grains_W_per_m_K": 1.4, "frequency_below_which_heat_is_carried_in_100_nm_grains_cm-1": {"50%": 39, "90%": 97}, "percent_of_heat_by_the_lowest_three_branches_in_100_nm_grains": 86, "lattice_thermal_diffusivity_mm2_per_s": 1.3, "isochoric_heat_capacity_MJ_per_m3_K": 1.74, "heat_carriers": {"median_free_path_nm": 54, "median_speed_km_per_s": 1.9, "median_lifetime_ps": 27, "percent_of_heat_capacity_that_carries_half_the_heat": 0.53}, "frequency_below_which_heat_is_carried_cm-1": {"50%": 27, "90%": 58}, "percent_of_heat_by_frequency_cm-1": {"0 to 20": 32, "20 to 40": 40, "40 to 60": 19, "60 to 80": 2, "80 to 100": 1, "100 to 120": 3, "over 120": 3}, "percent_of_heat_by_branch": {"1": 28, "2": 30, "3": 33, "4": 1, "5": 0, "6": 0, "7 to 24": 7}, "modes_that_carry_the_most_heat": [{"branch": 3, "at": "q = (1/11, 0, 0)", "equivalent_wavevectors": 6, "frequency_cm-1": 18, "speed_km_per_s": 3.4, "lifetime_ps": 110, "percent_of_heat": 10.4}, {"branch": 3, "at": "q = (1/11, 1/11, 0)", "equivalent_wavevectors": 12, "frequency_cm-1": 26, "speed_km_per_s": 3.3, "lifetime_ps": 39, "percent_of_heat": 6.2}, {"branch": 1, "at": "q = (1/11, 1/11, 0)", "equivalent_wavevectors": 12, "frequency_cm-1": 15, "speed_km_per_s": 1.9, "lifetime_ps": 88, "percent_of_heat": 4.9}, {"branch": 2, "at": "q = (1/11, 1/11, 0)", "equivalent_wavevectors": 12, "frequency_cm-1": 17, "speed_km_per_s": 2.2, "lifetime_ps": 67, "percent_of_heat": 4.8}, {"branch": 1, "at": "q = (1/11, 0, 0)", "equivalent_wavevectors": 6, "frequency_cm-1": 12, "speed_km_per_s": 2.2, "lifetime_ps": 91, "percent_of_heat": 3.6}, {"branch": 2, "at": "q = (1/11, 0, 0)", "equivalent_wavevectors": 6, "frequency_cm-1": 12, "speed_km_per_s": 2.2, "lifetime_ps": 91, "percent_of_heat": 3.6}, {"branch": 1, "at": "q = (2/11, 1/11, 0)", "equivalent_wavevectors": 24, "frequency_cm-1": 24, "speed_km_per_s": 1.9, "lifetime_ps": 38, "percent_of_heat": 3.1}, {"branch": 3, "at": "q = (2/11, 1/11, 0)", "equivalent_wavevectors": 24, "frequency_cm-1": 39, "speed_km_per_s": 2.9, "lifetime_ps": 16, "percent_of_heat": 3.0}], "heat_capacity_weighted_anharmonic_linewidth_percent_of_frequency": 5.2, "cubic_forces_at_classical_thermal_displacements_percent_of_harmonic": 29, "four_phonon_percent_of_heat_carrying_phonons_scattering": 16, "tunnelling_percent_of_conductivity": 6}, "structure": {"cell": {"a": 5.735}, "sites": [["Zn", "3c", 0, 0.5, 0.5], ["Mn", "1b", 0.5, 0.5, 0.5], ["Se", "4e", 0.2447, 0.2447, 0.2447]], "relaxed_in": "r²SCAN", "starting_structure": "a calculated one from the Alexandria database"}, "ground_state": {"method": "r²SCAN", "program": "dft", "energy_above_hull_meV_per_atom": 123, "magnetic_order": "antiferromagnetic"}, "notes_on_the_results": {"notes": ["The forces are those of the antiferromagnetic state that was calculated, at 0 K. Its spins then have less symmetry than the crystal, so the fit averages the force constants over their domains, and misses the harmonic forces by 0.9%. Heat that the spins carry is left out, and so is their scattering of phonons. That scattering would lower the lattice's part, above all where the spins are disordered. In our test at 300 K, MnF₂, MnO and MnTe, and NiO and Fe₂O₃ with a U, came out at 0.7 to 1.4 times their measured conductivities, but Cr₂O₃ at 3.4 times.", "The conductivity would be 19% higher without four-phonon scattering, and unchanged in the relaxation-time approximation.", "Our own correction for the longest sound waves, which phono3py's mesh samples poorly, gives 14% of the conductivity.", "The grains' walls are taken to scatter every phonon. The conductivity in grains includes 0.13 W/(m K) of tunnelling, which was calculated again with the walls' scattering added to the modes' widths.", "Tunnelling isn't calculated again for the mean values without four-phonon scattering and with one isotope of each element, but is held at 0.13 W/(m K).", "By the fitted force constants, the lowest optical mode at Γ is 66 cm⁻¹, with 65% of its kinetic energy on Zn and 35% on Se; and the lowest mode of the waves that double the cell, at M, is 38 cm⁻¹, with 51% of its kinetic energy on Se and 49% on Zn. Under 40 cm⁻¹ the fit can be off by tens of cm⁻¹, and can hide a weak instability. A mode can be low because its atoms are heavy, so these shares needn't show which atom is held most loosely.", "At 600 K its phonons are strongly damped. Heat then also shifts their frequencies, which is left out, and can change the value by a third or more.", "A separate calculation of its harmonic spectrum, by frozen waves, found no imaginary mode at its own wavevectors.", "The remaining notes are on the crystal's structure and ground state.", "Another structure of this formula, one built by analogy with a form of MgZn₃Se₄, in space group I-42m, lies 110 meV per atom below the crystal.", "Without a U, the gap in r²SCAN of a compound with moments on an open d shell can be several times too narrow."]}, "run_times": {"this_property": ["Drawing of randomly displaced supercells: 2 s on 4 vCPUs (Intel Xeon).", "r²SCAN single point, 44 runs (spin-polarised): from 17 s (48 atoms, 6 k-points) to 2.1 min (80 atoms, 8 k-points) on 16 vCPUs, summing to 38 min.", "PBEsol+U single point, 2 runs (16 atoms, spin-polarised): 11 s (32 k-points) and 45 s (100 k-points) on 4 vCPUs (Intel Xeon).", "PBEsol+U relaxation (16 atoms, 32 k-points, spin-polarised, 5 steps): 27 s on 4 vCPUs (Intel Xeon).", "PBEsol+U single point with band energies (16 atoms, 100 k-points, bands at 42 k-points, spin-polarised): 19 s on 16 vCPUs (AMD EPYC).", "PBEsol+U single point with band energies (16 atoms, 100 k-points, bands at 10 k-points, spin-polarised): 49 s on 4 vCPUs (Intel Xeon).", "PBEsol+U DFPT permittivity and Born charges with their ground state (16 atoms, 64 k-points, 128-point k-mesh for the density and further k-points of its own for the field's response, spin-polarised): 2.8 min on 16 vCPUs (Intel Xeon).", "phono3py and FourPhonon, phonon Boltzmann transport with three-phonon scattering and randomly sampled four-phonon processes, after a fit of force constants to given forces (8 atoms, 1,331 three-phonon q-points): 87 s on 16 vCPUs (AMD EPYC).", "Together these used 12 vCPU-hours."]}}